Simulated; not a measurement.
{"formula": "Lu2MoO6", "space_group": "C2/c", "property": "Bader charges", "method": {"name": "r²SCAN, with Bader's analysis of the density", "program": "our DFT code", "known_error": "In our tests on over 100 crystals, our DFT code's and VASP's mean charges of an element differed by 0.01 e in the median, and by about 0.3 e at most, in perchlorates, where our DFT code's match a calculation with all the electrons."}, "notes": ["Sites are numbered by element in the order of the structure's list, and are given only where an element's atoms differ by 0.05 e or more.", "A Bader charge is not an oxidation state: in a salt it's usually smaller, and in an alloy it also counts how the atoms share the space.", "Our own script averages the atoms' charges, and gives any maximum of the density on a bond between two like atoms of a non-metal or metalloid to those atoms.", "The remaining notes are on the crystal's structure and ground state.", "The gap in r²SCAN is typically 20 to 30% too narrow, by our tests."], "caution": "The crystal's structure or ground state is in some doubt; see the notes after the results.", "values": {"mean_charges_e": {"Lu": 2.25, "Mo": 2.8, "O": -1.22}, "charges_of_unlike_sites_e": {"O1": -1.38, "O2": -1.11, "O3": -1.41, "O4": -1.13, "O5": -1.15, "O6": -1.12}, "mean_basin_volumes_Å3": {"Lu": 11.6, "Mo": 9.3, "O": 12.9}}, "structure": {"cell": {"a": 16.21, "b": 10.865, "c": 5.258, "beta": 108.73}, "sites": [["Lu", "4e", 0, 0.1055, 0.25], ["Lu", "4e", 0, 0.638, 0.25], ["Lu", "8f", 0.1663, 0.1164, 0.8761], ["Mo", "8f", 0.1553, 0.3616, 0.4375], ["O", "8f", 0.0706, 0.2338, 0.58], ["O", "8f", 0.0795, 0.4705, 0.487], ["O", "8f", 0.0913, 0.0207, 0.0793], ["O", "8f", 0.1065, 0.2809, 0.1261], ["O", "8f", 0.2281, 0.2961, 0.7456], ["O", "8f", 0.2384, 0.4493, 0.3623]], "relaxed_in": "r²SCAN", "starting_structure": "a calculated one from the Materials Project"}, "ground_state": {"method": "r²SCAN", "program": "our DFT code", "energy_above_hull_meV_per_atom": 0, "magnetic_order": "none"}, "notes_on_the_results": {"notes": ["The remaining notes are on the crystal's structure and ground state.", "Learned potentials relaxed some other structures of this formula and put them higher, and DFT didn't calculate them, so one may still be lower."]}, "run_times": {"this_property": ["Our DFT code, r²SCAN single point with Bader charges (36 atoms, 105 k-points): 20 s on 16 vCPUs (AMD EPYC)."]}}